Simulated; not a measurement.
{"formula": "LaSn2Sb", "space_group": "P4/mmm", "property": "Bader charges", "method": {"name": "r²SCAN+rVV10, with Bader's analysis of the density", "program": "our DFT code", "known_error": "In our tests on over 100 crystals, our DFT code's and VASP's mean charges of an element differed by 0.01 e in the median, and by about 0.3 e at most, in perchlorates, where our DFT code's match a calculation with all the electrons."}, "notes": ["A Bader charge is not an oxidation state: in a salt it's usually smaller, and in an alloy it also counts how the atoms share the space.", "Our own script averages the atoms' charges, and gives any maximum of the density on a bond between two like atoms of a non-metal or metalloid to those atoms.", "Electrons between the atoms, as in an electride, count as an atom's unless the density has a maximum there.", "The values leave out spin–orbit coupling."], "values": {"mean_charges_e": {"La": 1.4, "Sn": -0.31, "Sb": -0.77}, "mean_basin_volumes_Å3": {"La": 22.6, "Sn": 28.2, "Sb": 31.1}}, "structure": {"cell": {"a": 4.676, "c": 5.035}, "sites": [["La", "1a", 0, 0, 0], ["Sn", "2e", 0, 0.5, 0.5], ["Sb", "1c", 0.5, 0.5, 0]], "relaxed_in": "r²SCAN+rVV10", "starting_structure": "a calculated one from the Alexandria database"}, "ground_state": {"method": "r²SCAN+rVV10", "program": "our DFT code", "energy_above_hull_meV_per_atom": 118, "magnetic_order": "none"}, "run_times": {"this_property": ["Our DFT code, r²SCAN+rVV10 single point with Bader charges (4 atoms, 1,764 k-points): 19 s on 4 vCPUs (AMD EPYC)."]}}